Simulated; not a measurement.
{"formula": "CdTe", "space_group": "F-43m", "property": "the optical frequencies, with the atoms that move in each", "method": {"name": "lattice dynamics at Γ, starting from the crystal as relaxed in PBE", "program": "our DFT code", "run_in": "PBE", "as_run": ["Our DFT code calculated the vibrations at Γ by perturbation theory in PBE, for the relaxed crystal."], "in_general": "The harmonic frequencies at the zone centre of the primitive cell are calculated in the ground state's own method and magnetic order, for a metal or an insulator. They leave out the longitudinal shift, anharmonicity and the rest of the zone, so they can't show that a crystal is stable. Against 15 or more crystals' measurements, r²SCAN's and HSE06's highest frequency was typically 2 or 3% off, more if soft. Our DFT code gives the force constants, or VASP the forces on displaced atoms, from which our own scripts take them. The scripts impose the crystal's symmetry and the acoustic sum rule, and find the modes."}, "notes": ["Our DFT code calculated the vibrations at Γ by perturbation theory in PBE, for the relaxed crystal."], "values": {"lowest_optical_vibration_at_Γ_in_cm⁻¹": 130, "highest_vibration_at_Γ_without_the_longitudinal_shift_in_cm⁻¹": 130}, "structure": {"cell": {"a": 6.618}, "sites": [["Cd", "4a", 0, 0, 0], ["Te", "4c", 0.25, 0.25, 0.25]], "relaxed_in": "PBE", "starting_structure": "a measured one from the Crystallography Open Database"}, "notes_on_the_results": {"notes": ["Optical vibrations at Γ in cm⁻¹: 130 (×3). Its kinetic energy is 53% Cd and 47% Te. In a polar crystal these are the transverse frequencies.", "Each element's frequency in cm⁻¹, if one of its atoms moved in every primitive cell, all in step, with the other atoms held, as a root mean square over sites and directions: Cd 95 and Te 89. The root mean square of all the frequencies at Γ, with the three acoustic ones as zero, is 92 cm⁻¹."]}, "run_times": {"this_calculation": ["Our DFT code, PBE DFPT Γ-point phonons with their ground state (2 atoms, 8×8×8 k-mesh): 20 s on 4 vCPUs (Intel Xeon)."]}}